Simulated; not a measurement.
{"formula": "CuSb", "space_group": "P6_3/mmc", "property": "Mössbauer parameters", "of": {"nucleus": "121Sb"}, "method": {"name": "r²SCAN", "program": "dft", "known_error": "In our tests its isomer shifts missed 16 measured ones by 0.5 mm/s on average, and its quadrupole couplings missed 83 measured ones of various elements, three of them Sb's, by 10% in the median."}, "notes": ["The parameters are for atoms at rest. Velocities are for the γ ray of 37.13 keV. The coupling is eQVzz, for the ground level's tabulated quadrupole moment Q of −543 mb (Stone, IAEA, INDC(NDS)-0833, 2021).", "The isomer shift is against InSb, from the density at the nucleus by a straight line that is fitted to the measured shifts of 16 sites. In our tests that line put InSb itself at +0.47 mm/s, and not at zero. How well it ranks similar crystals hasn't been tested.", "Spin–orbit coupling is left out, which can move the gradients at and beside Sb. In our tests it moved some heavy elements' by next to nothing, and Bi's in Bi₂Se₃ by over half."], "values": {"sites": {"Sb": {"isomer_shift_mm_per_s": -1.76, "quadrupole_coupling_mm_per_s": -3.36, "Vzz_1e21_V_per_m2": 7.66, "asymmetry": 0, "Vzz_axis": "along c"}}}, "structure": {"cell": {"a": 4.18, "c": 5.093}, "sites": [["Cu", "2a", 0, 0, 0], ["Sb", "2c", "1/3", "2/3", 0.25]], "relaxed_in": "r²SCAN", "starting_structure": "a calculated one from the Alexandria database"}, "ground_state": {"method": "r²SCAN", "program": "dft", "energy_above_hull_meV_per_atom": 40, "magnetic_order": "none"}, "notes_on_the_results": {"notes": ["By Löwdin's projections, Sb's valence shell holds 1.82 s and 3.55 p electrons, of which the p orbital along the axis of Vzz holds 1.11 electrons, and the two across it 1.22 each on average. These counts move charge from anions to cations, so they compare only between sites with like neighbours, and to about 0.03 electron. In our tests an imbalance of under 0.2 electron followed the gradient poorly. In a few test crystals an s electron was worth about −19 mm/s of shift, and a p electron +1."]}, "run_times": {"this_property": ["r²SCAN single point with electric field gradients (4 atoms, 16,038 k-points): 11 s on 16 vCPUs (AMD EPYC).", "r²SCAN single point with electric field gradients (4 atoms, 6,400 k-points): 19 s on 4 vCPUs (AMD EPYC).", "r²SCAN single point (4 atoms, 3,328 k-points): 16 s on 4 vCPUs (AMD EPYC).", "Together these used 5.3 vCPU-minutes."]}}